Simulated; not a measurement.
{"material": "amorphous Si₇₂Ca₂₈ oxynitride with 32% N", "nominal_atomic_percent": {"Ca": 11.28, "N": 19.11, "O": 40.61, "Si": 29.0}, "how_its_cells_were_made": "The learned potential PET-MAD-S 1.6 cooled 6 melts of about 101 atoms (starting temperature 3600 to 4200 K) at 80 to 93 K/ps, with its pressure corrected to DFT's, to 45% of their starting temperature, and then to 300 K in a few ps. VASP, in r²SCAN+rVV10 without spin, then relaxed each glass's atoms and volume at 0 K. Springs kept the hot anions from pairing. So fast a quench leaves more disorder than a real glass has, and the composition may really crystallise or unmix.", "cell": "Number 2 of 6. One cell's values scatter about the glass's.", "atoms_in_the_cell": {"Ca": 11, "N": 18, "O": 40, "Si": 28}, "structure": {"method": "A learned potential's quench, last relaxed in r²SCAN+rVV10 by our DFT code.", "cubic_cell_side_angstrom": 10.883, "positions_angstrom": {"Ca": [[1.13, 2.92, 7.42], [10.2, 3.25, 1.16], [7.27, 10.85, 7.73], [10.74, 0.11, 2.87], [7.7, 8.39, 10.16], [1.74, 0.94, 10.49], [5.75, 7.82, 6.25], [7.45, 1.89, 4.02], [3.34, 1.51, 2.97], [8.64, 5.02, 8.96], [4.64, 4.85, 3.96]], "N": [[8.48, 10.61, 4.0], [7.29, 6.08, 5.22], [9.29, 8.02, 4.53], [1.07, 9.07, 2.31], [1.26, 4.41, 2.83], [8.4, 0.18, 9.74], [7.39, 0.56, 1.57], [0.58, 9.39, 8.45], [1.06, 6.77, 9.02], [1.71, 10.88, 6.78], [2.61, 8.5, 6.4], [1.29, 6.87, 4.43], [10.2, 1.04, 0.51], [2.48, 7.18, 0.57], [6.0, 3.47, 5.25], [10.72, 1.27, 8.43], [9.82, 5.46, 3.96], [3.93, 8.63, 2.41]], "O": [[2.59, 2.8, 9.19], [7.5, 9.17, 6.25], [7.4, 6.23, 10.82], [1.39, 4.84, 0.13], [10.64, 4.73, 7.78], [7.73, 6.42, 2.58], [6.38, 4.32, 1.55], [9.31, 7.53, 8.98], [9.2, 3.05, 9.94], [5.09, 2.1, 1.36], [9.38, 2.83, 3.27], [5.04, 3.63, 10.13], [1.18, 1.69, 3.63], [3.75, 4.28, 1.55], [6.92, 4.31, 7.42], [0.12, 6.6, 1.88], [3.04, 3.3, 4.47], [3.31, 9.77, 9.0], [5.2, 10.8, 10.73], [3.36, 5.4, 9.42], [10.77, 7.21, 6.64], [0.34, 3.53, 5.2], [6.01, 1.66, 7.37], [1.86, 2.51, 1.14], [8.62, 3.61, 5.59], [4.36, 3.79, 7.55], [2.78, 0.02, 1.42], [0.51, 9.36, 4.96], [0.03, 8.36, 10.86], [2.03, 5.73, 6.74], [5.21, 6.51, 1.58], [5.94, 9.24, 8.64], [9.65, 10.43, 6.49], [2.71, 10.34, 4.04], [6.65, 8.92, 2.58], [8.89, 9.57, 1.36], [4.83, 8.25, 10.67], [4.04, 6.51, 5.2], [5.18, 9.33, 4.83], [5.17, 0.08, 2.71]], "Si": [[2.57, 9.68, 2.45], [8.75, 0.15, 0.49], [7.24, 4.53, 5.79], [8.72, 9.53, 5.32], [8.45, 6.54, 4.09], [0.48, 5.88, 3.28], [4.08, 7.6, 1.09], [2.1, 4.04, 1.37], [2.57, 6.87, 5.66], [10.88, 7.81, 5.11], [0.62, 6.04, 7.52], [5.72, 0.59, 1.23], [0.93, 7.87, 1.23], [2.18, 9.48, 7.8], [6.76, 5.96, 1.37], [5.09, 3.63, 0.84], [5.21, 9.36, 3.28], [9.61, 1.48, 9.69], [7.83, 10.03, 2.57], [3.78, 3.85, 9.06], [2.0, 9.85, 5.42], [9.76, 3.84, 4.47], [2.09, 6.08, 10.17], [4.8, 9.55, 9.7], [5.72, 3.13, 6.92], [1.5, 3.18, 4.07], [10.8, 8.04, 9.29], [0.04, 10.76, 7.51]]}}, "density": {"method": "The volume that VASP's r²SCAN+rVV10 gave after the learned potential's quench.", "known_error": "It was 4% from the measured density (root mean square) in 45 oxide glasses and dense films.", "g_per_cm3": 2.73}, "thermal_conductivity": {"method": "Calculated by the harmonic theory of Allen and Feldman, in r²SCAN+rVV10 without spin, by our plane-wave PAW DFT code. That relaxed the cell's atoms again at its volume, to 0.003 eV/Å, and found its force constants by perturbation theory, at 500 eV and Γ. They were interpolated to 4×4×4 wavevectors, with the long-ranged forces of the Born charges. A mode's diffusivity sums its couplings to the others by the heat flux, and we gave that sum's delta function a Gaussian's standard deviation of 1.5 meV, which is four spacings of the lower half of the modes. The modes have Bose–Einstein statistics, and the structure is frozen at every temperature. Anharmonicity, the long free paths of sound waves, any electrons' heat and a film's interfaces are left out.", "known_error": "It usually reads low, and it failed its check on films. For about 55 bulk oxide glasses at room temperature, it gave a median 0.8 of the measured value, and 0.65 to 1.1 for eight in ten. About a quarter of those were measured as diffusivities, which we multiplied by our own heat capacities. For 19 oxide and nitride films the median was 0.8 too, but that range was 0.5 to 1.6, and it predicted the changes between one laboratory's films no better than assuming none. In–Zn and In–Ga–Zn oxides read 0.45 to 0.75, and no oxide of Hf or Zr could be checked. Other temperatures are nearly unchecked, and the cold values can be much lower still, as Si₃N₄'s was at 100 K.", "at_300_k_w_per_m_k": 0.838, "along_x_y_and_z_at_300_k_w_per_m_k": [0.857, 0.735, 0.921], "by_temperature_w_per_m_k": {"100 K": 0.401, "150 K": 0.572, "200 K": 0.69, "250 K": 0.774, "300 K": 0.838, "400 K": 0.924, "500 K": 0.978, "600 K": 1.01}}, "dielectric_response": {"method": "Perturbation theory in r²SCAN+rVV10 by our DFT code, on a shifted 2×2×2 mesh, with the ions' part from the harmonic modes at Γ. One soft mode can dominate that part in a cell.", "known_error": "These weren't themselves checked against measurements. In 356 oxide cells both constants were a median 2% above those of a method in VASP, whose static constant erred by about 25% against measured oxides. That one was 1.6 to 1.8 times too high for five of nine films with much La or Zr, and only 0.4 to 0.6 of the four highest measured constants, those of Nb₂O₅, SrTa₂O₆, LaLuO₃ and a bismuth borate.", "electronic_dielectric_constant": 2.92, "static_dielectric_constant": 7.86, "mean_born_charges_e": {"Ca": 2.39, "N": -2.15, "O": -1.83, "Si": 3.06}}, "run_times": ["r²SCAN+rVV10 relaxation, perturbation theory with a field and Allen–Feldman sums in our DFT code (97 atoms): 385 s on 16 vCPUs (AMD EPYC)."]}